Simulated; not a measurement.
{"formula": "Sc5Pb3", "space_group": "P6_3/mcm", "property": "relaxed structure and ground state", "method": {"name": "PBE", "program": "VASP 6.6.1", "in_general": "The crystal is relaxed with density functional theory in VASP, a plane-wave PAW code, using PBE, a GGA functional, with spin. DFT starts from a learned potential's guess (PET-MAD or PET-OMat) where that lies near the starting structure, and from the starting structure too where the guess goes far. A few collinear magnetic orders are tried wherever a moment survives, and the relaxation keeps the starting symmetry unless such an order lowers it. All this is at 0 K, for perfectly ordered crystals, without zero-point energy, spin–orbit coupling, a Hubbard U or long-range dispersion forces. VASP gives the energies, forces and stresses, and our own optimiser moves the atoms and the cell, with the stress corrected for the finite cutoff."}, "structure": {"cell": {"a": 8.562, "c": 6.199}, "sites": [["Sc", "4d", "1/3", "2/3", 0], ["Sc", "6g", 0.2344, 0, 0.25], ["Pb", "6g", 0.6062, 0, 0.25]], "relaxed_in": "PBE", "starting_structure": "a measured one from the Crystallography Open Database", "before_relaxation": {"space_group": "P6_3/mcm", "cell": {"a": 8.467, "c": 6.158}, "sites": [["Sc", "4d", "1/3", "2/3", 0], ["Sc", "6g", 0.24, 0, 0.25], ["Pb", "6g", 0.606, 0, 0.25]]}}, "values": {"volume_Å3_per_atom": 24.6, "density_g_per_cm3": 7.14, "formation_energy_eV_per_atom": -0.47, "band_gap_eV": 0.0, "magnetic_order": "none"}, "measured": ["Measured at an unlisted temperature: a = 8.467 Å and c = 6.158 Å (Jeitschko and Parthé, Acta Crystallographica 19, 275, 1965; COD 2310215). The relaxed volume is 2.9% larger. In the measured cell, the relaxed fractional coordinates put every atom within 0.05 Å of its measured place."], "notes_on_the_results": {"notes": ["Relaxed Sc₅Pb₃: space group P6_3/mcm, 16 atoms in the primitive cell, 24.60 Å³ per atom, 7.14 g/cm³", "Neighbours: Sc1 has 6 Pb at 3.06 Å and 8 Sc (2 at 3.10 and 6 at 3.70 Å). Sc2 has 5 Pb (2 at 2.94, 1 at 3.18 and 2 at 3.39 Å) and 10 Sc (2 at 3.48, 4 at 3.69 and 4 at 3.70 Å). Pb has 9 Sc at 2.94 to 3.39 Å and 2 Pb at 3.59 Å.", "Formation energy: −0.470 eV per atom, from hcp Sc (space group P6_3/mmc) and fcc Pb (space group Fm-3m).", "Magnetism: no moments. No lower state came from starting with parallel or opposed spins.", "Band gap (PBE): none, so it is a metal. The density of states at the Fermi level, averaged over about 0.1 eV, is 0.70 per eV per atom."]}, "run_times": {"this_calculation": ["The learned potential PET-MAD, first guess at the structure, which DFT may not use (16 atoms): 13 s on 4 vCPUs (AMD EPYC).", "VASP, PBE single point, 10 runs (16 atoms): from 91 s (3×3×3 k-mesh, spin-polarised, light settings) to 7.1 min (80 k-points, spin-polarised, light settings) on 32 vCPUs, summing to 32 min.", "The learned potential PET-OMat, finite-difference Hessian to precondition DFT's relaxation (16 atoms): 10 s on 4 vCPUs (AMD EPYC).", "VASP, PBE relaxation (16 atoms, 80 k-points, 3 steps): 5.6 min on 32 vCPUs (AMD EPYC).", "VASP, PBE single point with band energies (16 atoms, 175 k-points, bands at 47 k-points): 6.8 min on 32 vCPUs (AMD EPYC).", "Together these used 24 vCPU-hours."]}}